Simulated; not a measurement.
{"property": "capture of carriers at a defect's level", "host": "Hf₀.₅Zr₀.₅O₂ in hafnia's polar orthorhombic form, with Hf and Zr in alternate (001) planes", "formula": "HfZrO4", "space_group": "Pc", "defect": "La on a site of Zr next to La on a site of Zr", "symbol": "La_Zr–La_Zr", "level": "(-1/-2)", "series": ["Capture at the levels of La_Zr–La_Zr in Hf₀.₅Zr₀.₅O₂ in hafnia's polar orthorhombic form, with Hf and Zr in alternate (001) planes", "Capture at the (-1/-2) level of La_Zr in Hf₀.₅Zr₀.₅O₂ in hafnia's polar orthorhombic form, with Hf and Zr in alternate (001) planes, alone and with a neighbouring defect"], "method": "Every value is calculated by DFT, and not measured, in our plane-wave PAW DFT code. Each is under its method's name: the screened hybrid HSE06; DD-r²SCAN, which is r²SCAN with a share of 1/ε∞ = 0.205 of unscreened exact exchange; the middle-range hybrid HISS; or plain r²SCAN, whose gap is too narrow. The cell has 144 sites, on r²SCAN's lattice, with one mean-value k-point and smooth cutoffs centred on 510 eV (HSE06 and HISS) and 540 eV (DD-r²SCAN and r²SCAN). Each charge's start came from a search of many sites, shapes and spins in r²SCAN and HSE06, on an earlier build. HSE06 relaxed those starts. To find two states that a downhill path joins, one charge's structure is then given the other charge and relaxed. Each method relaxed both states at those spins, and followed each along the line through the minima, with closed shells kept unpolarised. Lower electronic states were searched for at both minima's structures, and not at the other points. The points take a looser SCF tolerance than the default, which moved a test's energy by under 0.2 meV. Where the carrier leaves its orbital on the defect, the difference of the two curves is extended as a straight line. Levels have Kumagai and Oba's correction (Phys. Rev. B 89, 195205), and count from that method's own band edges. The ions beyond the cell are added, as a second vibration that a point charge displaces, to the relaxation energies, Huang–Rhys factors, light, barriers and cross-sections. Cross-sections follow Alkauskas, Yan and Van de Walle (Phys. Rev. B 90, 075202), on each method's anharmonic curves. All take HSE06's electron–phonon coupling with the bands within 26 meV of the edge, uncorrected for the cell's charge, and a point charge's Sommerfeld factor at HSE06's harmonic mean mass. That analysis is by our own code. There is no spin–orbit coupling, dispersion term, vibrational entropy or narrowing of the gap by vibrations.", "lab_check": {"result": "This kind missed most of the marks that were set before it was compared with measurements. Only its levels passed. The figures are HSE06's, mostly for Si, Ge and GaN, and no gate oxide or silicon nitride was checked.", "levels": "Passed in HSE06 and DD-r²SCAN, and missed in the other two. 55 of 57 were found, and missed by 0.13 eV on average (10% of the gap), and by up to 0.67. DD-r²SCAN's missed by 0.13, HISS's by 0.18 and r²SCAN's by 0.28. Differences within a host missed by 0.14 eV, which is 90% of their mean size, though those over 0.2 eV had the right sign in 93% of pairs. The only three in oxides (Ga₂O₃ and ZnO) were all about 0.4 eV too shallow (34 to 71% of their depth). HSE06's gaps of GaN and AlN are 8% too narrow, and the other hybrids' 5 to 16% too wide. Oxides' gaps may be further off.", "relaxation_energies": "Missed. 20 were too large by 0.17 eV on average (53% of the measured mean), as an offset and not a factor, and the other hybrids' were larger still. In GaN about 0.07 eV of that comes from how the measured ones are defined. Changes within a host were good to 28%, and those over 0.1 eV had the right sign in 96% of pairs. Ten phonon energies were 37% too low, largely as they leave out the ions beyond the cell.", "light": "Missed. All 16 energies were too low, by 0.45 eV on average (17%; DD-r²SCAN's missed by 12% and HISS's by 11%) and by up to 1.3 in ZnO, though changes over 0.2 eV within a host all had the right sign. Ten widths in GaN were within 11% on average, but their order was unreliable.", "cross_sections": "Missed badly. 30 of 44 got a value. The 16 that release under three times their relaxation energy were off by a median factor of 10, and by up to 10⁵. The other 14 were off by a median factor of about 6,000, and by up to 10¹⁰ or more, nearly all too low, as were all 7 at attractive centres.", "barriers": "Missed. The cross-sections' own had a value for only 11, which missed by 0.02 eV on average, or as much as their size. Of the 16 classical barriers on the curves, 8 were under 0.1 eV, and the rest were 0.12 to 2.3 eV. So a high barrier or a small cross-section here doesn't show that the real capture is slow."}, "known_error": "A random sample, of 69 levels of 25 defects, was repeated in HSE06 in a cell about twice as large, at one k-point. In gaps over 2 eV the levels moved by 0.3% of the gap on average, the relaxation energies by 1.5% of their mean and the barriers by 5% of theirs. In narrower gaps those were 1.3%, 7% and 27%, the last mostly in a few cases. Cross-sections typically moved under twofold, but at worst by over 10⁵ (in Ge). By the later, fuller set of those repeats, about one in nine distances between the minima, and one in seven Huang–Rhys factors, moved by 10% or more. Searching 26 crossings in all coordinates changed their barriers by about 20% of their mean, and lowered 5 by over 0.1 eV. In a small cell, VASP's HSE06 repeated 172 sums of the two relaxation energies to 0.3% of their mean in the wider gaps, and to 0.5% in the narrower. In one more it ended in another electronic state, and was 55% higher. A barrier that rests on an extended curve is rough. Searching 61 defects again, with three times the random moves, found a lower state at 7 of their 183 stable charges (4%).", "definitions": "Q is the mass-weighted distance along the straight line from the higher charge's minimum (x = 0) to the lower's (x = 1). A charge's relaxation energy is its energy at the other's structure above its own minimum. Its phonon energy is from the cell's curvature along Q about that minimum, and its Huang–Rhys factor counts the phonons in its relaxation. A barrier on the curves is the least classical energy at which the two states meet, with the carrier at its band's edge. Tunnelling or a crossing off the line can make a real activation energy far lower, and a repulsive centre's field adds to it. Marcus's is (released − λ)²/4λ, for the mean relaxation energy λ, where the two are within twofold. A capture is inverted if it releases more than the final charge's relaxation energy. Light's energies are vertical ones, between the level and that band's edge. They're given where they lie in the gap and both charges keep the carrier on the defect, and don't show that it glows. A width is at half height, for a Gaussian. It takes one vibration along the line for all those in the cell, and so is narrower than they would give wherever soft and stiff ones both take part. A cross-section is for direct capture by many phonons alone, into one final structure, and is the coefficient over √(3kT/m), with the density-of-states mass. It leaves out capture through excited or hydrogen-like states, other vibrations, Auger capture and light, so a real one can be far larger. The carrier is taken to be in its band, though many oxides trap holes by themselves. A host's atom between the sites, with an empty site beside it, has sometimes just swung aside by about 1 Å, with its bonds whole. A small v is a vacancy.", "notes_with_values_in_HSE06_unless_they_name_another_method": ["In this host HSE06 traps a hole with no defect, about 0.35 eV from its band's edge. So a defect binds one only by as much as its level is deeper than that.", "Some of these results are doubtful; see the notes after them."], "band_gap_eV": {"HSE06": 5.62, "DD-r²SCAN": 6.33, "HISS": 6.49, "r²SCAN": 4.47}, "level_above_valence_band_eV": {"HSE06": 0.91, "DD-r²SCAN": 1.27, "HISS": 1.34, "r²SCAN": 0.31}, "distance_between_the_minima_u½Å": {"HSE06": 2.96, "DD-r²SCAN": 2.96, "HISS": 3.01, "r²SCAN": 2.58}, "longest_move_of_an_atom_Å": {"HSE06": 0.25, "DD-r²SCAN": 0.25, "HISS": 0.27, "r²SCAN": 0.22}, "part_of_each_relaxation_energy_from_ions_beyond_the_cell_eV": 0.29, "states": [{"charge": -1, "net_spin_μB": 1, "structure_in_HSE06": "One La lies on a 7-fold site of Zr, with 8 O at 2.23 to 2.97 Å. One La lies on a 7-fold site of Zr, with 8 O at 2.30 to 2.85 Å. Those two atoms are 3.72 Å apart.", "relaxation_is_a_rough_one_from_an_extended_curve_in": "HSE06, DD-r²SCAN and r²SCAN", "relaxation_energy_eV": {"HSE06": 1.08, "DD-r²SCAN": 1.18, "HISS": 1.31, "r²SCAN": 0.71}, "phonon_energy_meV": {"HSE06": 32, "DD-r²SCAN": 33, "HISS": 34, "r²SCAN": 25}, "Huang_Rhys_factor": {"HSE06": 29.0, "DD-r²SCAN": 31.0, "HISS": 33.0, "r²SCAN": 20.0}}, {"charge": -2, "net_spin_μB": 0, "structure_in_HSE06": "One La lies on a 7-fold site of Zr, with 8 O at 2.24 to 2.99 Å. One La lies on a 7-fold site of Zr, with 8 O at 2.21 to 2.87 Å. Those two atoms are 3.69 Å apart.", "relaxation_energy_eV": {"HSE06": 1.57, "DD-r²SCAN": 1.62, "HISS": 1.74, "r²SCAN": 1.18}, "phonon_energy_meV": {"HSE06": 34, "DD-r²SCAN": 35, "HISS": 35, "r²SCAN": 33}, "Huang_Rhys_factor": {"HSE06": 41.0, "DD-r²SCAN": 42.0, "HISS": 45.0, "r²SCAN": 31.0}}], "electron_capture": {"reaction": "La_Zr–La_Zr(-1) + e⁻ → La_Zr–La_Zr(-2)", "centre": "repulsive", "energy_released_eV": {"HSE06": 4.71, "DD-r²SCAN": 5.06, "HISS": 5.16, "r²SCAN": 4.16}, "Marcus's_barrier_eV": {"HSE06": 2.16, "DD-r²SCAN": 2.39, "HISS": 2.16, "r²SCAN": "over 2.5"}, "emitted_light_eV": {"HSE06": 3.14, "DD-r²SCAN": 3.44, "HISS": 3.42, "r²SCAN": 2.98}, "its_width_at_0_K_eV": {"HSE06": 0.65, "DD-r²SCAN": 0.66, "HISS": 0.69, "r²SCAN": 0.6}, "absorbed_light_that_frees_the_carrier_eV": {"HISS": 6.47}, "doubts_on_the_cross_section": "In HSE06 the capture releases over three times its relaxation energy, where one vibration gives far too little, and other routes usually take over.", "direct_multiphonon_cross_section_at_300_K_cm²": {"HSE06": "under 1e-24", "DD-r²SCAN": "under 1e-24", "HISS": "under 1e-24", "r²SCAN": "under 1e-24"}, "in_HSE06": {"coupling_eV_per_u½Å": 0.018, "coupling_taken_at": "La_Zr–La_Zr(-1)", "Sommerfeld_factor_at_300_K": 0.015}}, "hole_capture": {"reaction": "La_Zr–La_Zr(-2) + h⁺ → La_Zr–La_Zr(-1)", "centre": "attractive", "energy_released_eV": {"HSE06": 0.91, "DD-r²SCAN": 1.27, "HISS": 1.34, "r²SCAN": 0.31}, "barrier_rests_on_an_extended_curve_in": "HSE06, DD-r²SCAN and r²SCAN", "barrier_on_the_curves_eV": {"HSE06": 0.01, "DD-r²SCAN": 0.0, "HISS": 0.0, "r²SCAN": 0.06}, "Marcus's_barrier_eV": {"HSE06": 0.03, "DD-r²SCAN": 0.0, "HISS": 0.01, "r²SCAN": 0.11}, "absorbed_light_that_frees_the_carrier_eV": {"HSE06": 2.48, "DD-r²SCAN": 2.89, "HISS": 3.08, "r²SCAN": 1.49}, "doubts_on_the_cross_section": "A value over 1.7e-14 cm² passes what s-wave scattering allows at 300 K, so it only shows that the capture is very fast.", "direct_multiphonon_cross_section_at_300_K_cm²": {"HSE06": 2.1e-13, "DD-r²SCAN": 2.6e-13, "HISS": 3.1e-13, "r²SCAN": 2.7e-14}, "its_range_among_the_hybrids_in_decades": 0.2, "in_HSE06": {"coupling_eV_per_u½Å": 0.023, "coupling_taken_at": "La_Zr–La_Zr(-1)", "Sommerfeld_factor_at_300_K": 18.0, "coefficient_at_300_K_cm³_per_s": 1.5e-06, "cross_section_cm²": {"150 K": 4.5e-13, "450 K": 1.2e-13}, "its_activation_energy_near_300_K_eV": -0.03}}, "agreement_between_methods": {"the_level_lies": {"in the gap's lower half": "HSE06, DD-r²SCAN, HISS and r²SCAN"}, "the_lower_barrier_on_the_curves_is": {"the hole's": "HSE06, DD-r²SCAN, HISS and r²SCAN"}, "the_electron's_capture_is": {"inverted": "HSE06, DD-r²SCAN, HISS and r²SCAN"}, "the_hole's_capture_is": {"not inverted": "HSE06 and r²SCAN", "inverted": "DD-r²SCAN and HISS"}, "range_of_λ_among_the_hybrids_as_percent_of_its_mean": 14}, "atoms_in_HSE06": {"orbital_that_takes_the_carrier": "By Löwdin's projections at x = 0.5 and one k-point, which can make like atoms differ, it has 41% on O4 (mostly p), 30% on O14 (mostly p) and 6% on La2 (mostly p), and 2% on the half of the atoms that is furthest from the defect.", "bonds_and_near_distances_that_change_most_Å_from_-1_to_-2": ["O4–O14 2.06 → 2.38", "Zr1–O15 2.986 → 3.208", "O14–Hf1 2.168 → 2.058", "O4–La2 2.300 → 2.209", "O17–Hf2 2.152 → 2.240", "Zr1–O16 2.047 → 2.131", "Hf2–O4 2.087 → 2.008"], "columns": "atom | place at x = 0, in Å from the defect's middle | move to x = 1, in Å | moments at x = 0 and 1, in μB | Bader charges likewise", "about_those_places": "The cell is periodic, and some of these atoms lie nearer to each other, or to the defect's middle, by their images in the next cell than by these places."}, "curves_in_HSE06": {"columns": "x | Q in u½Å | the cell's energy in eV above its own minimum, of La_Zr–La_Zr(-1) | of La_Zr–La_Zr(-2). Brackets mark a point that the curve leaves out, as one charge's electrons are changing their state there or before it, and a dash one that wasn't obtained.", "points": ["-1.41 | -4.18 | 2.608 | (7.853)", "-1.06 | -3.15 | 1.415 | 5.799", "-0.72 | -2.13 | 0.618 | 3.972", "-0.38 | -1.12 | 0.164 | 2.505", "0.00 | 0.00 | 0.000 | 1.283", "0.25 | 0.74 | 0.063 | 0.710", "0.50 | 1.48 | 0.233 | 0.310", "0.75 | 2.22 | 0.472 | 0.076", "1.00 | 2.96 | (0.657) | 0.000", "1.71 | 5.07 | (1.258) | 0.595", "2.10 | 6.21 | – | 1.398", "2.50 | 7.41 | – | 2.599"]}, "host_crystal": {"primitive_cell_Å": ["0.0000 5.0511 0.0000", "-0.0077 0.0000 5.0781", "5.2654 0.0000 -0.0080"], "supercell_matrix": [[-2, 1, -1], [1, -2, -1], [-1, -2, 1]], "nearest_image_Å": 12.5, "means_over_directions_in_r²SCAN": {"optical_permittivity": 4.88, "static_permittivity": 23.6, "mean_longitudinal_optical_phonon_meV": 83}, "masses_of_one_band_and_valley_in_HSE06": {"electron": {"density_of_states": 1.8, "harmonic_mean": 1.8}, "hole": {"density_of_states": 2.5, "harmonic_mean": 1.7}}}, "notes_on_the_results": {"notes_with_values_in_HSE06_unless_they_name_another_method": ["La_Zr–La_Zr(-1) is never the lowest charge if another defect of the same atoms counts at 0 (a negative U), by at least 0.39 eV: 0 and -2 are equal at 1.29 eV from the valence band's edge.", "In the search for starts this pair at -2 lay above its separated parts at every Fermi level, so there it isn't bound, and would last only while they can't move."]}, "run_times": ["HSE06 relaxation and search for lower electronic states in our DFT code, 3 runs (144 atoms): 31 to 80 s each on one H100.", "HSE06 in our DFT code: both charges' relaxations, the points of both curves, and the searches for lower electronic states (144 atoms): 235 s on one H100.", "HSE06 relaxation of the perfect supercell, and band edges in the primitive cell, in our DFT code (144 atoms): 24 s on one H200.", "HSE06 electron–phonon couplings with the band edges in our DFT code (144 atoms): 144 s on one H100.", "DD-r²SCAN in our DFT code: both charges' relaxations, the points of both curves, and the searches for lower electronic states (144 atoms): 318 s on one H100.", "DD-r²SCAN relaxation of the perfect supercell, and band edges in the primitive cell, in our DFT code (144 atoms): 24 s on one H200.", "HISS in our DFT code: both charges' relaxations, the points of both curves, and the searches for lower electronic states (144 atoms): 282 s on one H100.", "HISS relaxation of the perfect supercell, and band edges in the primitive cell, in our DFT code (144 atoms): 34 s on one H200.", "r²SCAN in our DFT code: both charges' relaxations, the points of both curves, and the searches for lower electronic states (144 atoms): 927 s on 32 vCPUs (Intel Xeon 6975P-C).", "r²SCAN relaxation of the perfect supercell, and band edges in the primitive cell, in our DFT code (144 atoms): 17 s on 32 vCPUs (AMD EPYC)."]}